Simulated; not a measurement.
{"formula": "CsBe2InF8", "space_group": "C2/m", "property": "spin–orbit splittings at the band edges", "method": {"name": "r²SCAN with spin–orbit coupling", "program": "dft", "known_error": "In our tests on 11 semiconductors with no atom heavier than tellurium, r²SCAN's split-off energies were typically 5% under the measured ones (in Carrier and Wei, arXiv:cond-mat/0403409), while its gaps are usually too narrow, and its spin splittings have had only one test against measurement (Sakano et al., arXiv:1205.3005)."}, "notes": ["The bands, and so the gap, were made self-consistent with spin–orbit coupling, with no atom moved.", "The crystal has an inversion, which with time reversal keeps every level twofold, so no band's spins are split.", "Coordinates of k are in the reciprocal axes of the conventional cell.", "The remaining notes are on the crystal's structure and ground state.", "The gap of a halide in r²SCAN is typically 25 to 35% too narrow, by our tests."], "structure": {"cell": {"a": 8.366, "b": 5.4, "c": 8.661, "beta": 96.04}, "sites": [["Cs", "2a", 0, 0, 0], ["Be", "4i", 0.3784, 0, 0.6964], ["In", "2c", 0, 0, 0.5], ["F", "4i", 0.2466, 0, 0.553], ["F", "4i", 0.3195, 0, 0.8518], ["F", "8j", 0.0144, 0.2646, 0.3274]], "relaxed_in": "r²SCAN", "starting_structure": "a calculated one from the Alexandria database"}, "values": {"r²SCAN_gap_without_the_coupling_eV": 6.09, "r²SCAN_gap_with_the_coupling_eV": 6.09, "valence_top_at": "zone-boundary point k = (1, 0, −0.5)", "conduction_bottom_at": "Γ", "valence_spin_splitting_meV": 0, "valence_spin_splitting_coefficient_α_eV_Å": 0, "conduction_spin_splitting_meV": 0, "conduction_spin_splitting_coefficient_α_eV_Å": 0}, "ground_state": {"method": "r²SCAN", "program": "dft", "energy_above_hull_meV_per_atom": 15, "magnetic_order": "none"}, "notes_on_the_results": {"notes": ["Without the coupling, neither edge is a threefold level that lies clear of the other bands, so no split-off energy is given."]}, "run_times": {"this_property": ["r²SCAN+SOC single point with band energies (12 atoms, 50 k-points, with a search for the band edges over many further k-points): 17 s on 16 vCPUs (AMD EPYC)."]}}